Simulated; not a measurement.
{"formula": "Y3Rh2B2N3", "space_group": "I4/mmm", "property": "relaxed structure and formation energy", "method": {"name": "r²SCAN", "program": "dft", "known_error": "On compounds other than oxides and halides in our tests, it missed measured formation enthalpies by 0.06 eV per atom and volumes by 1.6% on average. Its competing phases and elements may have used any of our builds. Put on one zero, their energies agreed within 0.13 meV per atom in nine of ten, but about one magnetic run in fifty ended in another state."}, "notes": ["A learned potential took the relaxation's first steps, and DFT finished it. No distortion of lower symmetry was looked for, except any that an order of spins or orbitals brings, so the crystal may be unstable against one.", "The hull is built from a list of measured and predicted phases of these elements, in the same method. Most of those were relaxed by a learned potential and then loosely by DFT, which in a few left the potential's cell as it was.", "In our tests the cohesive energies of 22 transition metals missed by 0.4 eV per atom on average, and a compound carries its elements' errors in proportion.", "The states at the Fermi level are averaged over about 0.1 eV.", "A label such as Y1 counts that element's sites, in the structure's order.", "Our list of phases has no other structure of this formula, so none was compared."], "structure": {"cell": {"a": 3.635, "c": 19.883}, "sites": [["Y", "2a", 0, 0, 0], ["Y", "4e", 0, 0, 0.3798], ["Rh", "4d", 0, 0.5, 0.25], ["B", "4e", 0, 0, 0.1906], ["N", "2b", 0, 0, 0.5], ["N", "4e", 0, 0, 0.1157]], "relaxed_in": "r²SCAN", "before_relaxation": {"source": "a calculated one from the Alexandria database", "space_group": "I4/mmm", "cell": {"a": 3.672, "c": 19.906}, "sites": [["Y", "2a", 0, 0, 0], ["Y", "4e", 0, 0, 0.38], ["Rh", "4d", 0, 0.5, 0.25], ["B", "4e", 0, 0, 0.1907], ["N", "2b", 0, 0, 0.5], ["N", "4e", 0, 0, 0.116]]}}, "values": {"formation_energy_eV_per_atom": -1.412, "energy_above_hull_meV_per_atom": 16, "cohesive_energy_eV_per_atom": 6.41, "band_gap_eV": 0.0, "states_at_fermi_level_per_eV_per_atom": 0.26, "unenhanced_sommerfeld_coefficient_mJ_per_K2_per_mol_of_atoms": 0.6, "density_g_per_cm3": 6.78, "volume_Å3_per_atom": 13.14, "magnetic_order": "none", "dimensions_of_bonding": 3, "is_polar": false, "nearest_neighbours_Å": {"B–N": 1.49, "Rh–B": 2.17, "Y–N": 2.3}, "neighbours": {"Y1": "6 N (2 at 2.30 and 4 at 2.57 Å) and 12 Y (8 at 3.51 and 4 at 3.64 Å) [YN₆ octahedron, uneven bonds]", "Y2": "5 N (1 at 2.39 and 4 at 2.57 Å), 4 B at 2.93 Å, 4 Rh at 3.16 Å and 8 Y (4 at 3.51 and 4 at 3.64 Å)", "Rh": "4 B at 2.17 Å, 4 Rh at 2.57 Å and 4 Y at 3.16 Å [RhB₄ tetrahedron, angles 107 to 114°]", "B": "1 N at 1.49 Å and 4 Rh at 2.17 Å", "N1": "6 Y (2 at 2.39 and 4 at 2.57 Å)", "N2": "1 B at 1.49 Å and 5 Y (1 at 2.30 and 4 at 2.57 Å)"}, "lowest_mixture_of_other_formulas": [{"formula": "YRhBN", "space_group": "P4/nmm", "share_of_atoms": 0.8, "formation_energy_eV_per_atom": -1.295, "structure_is_from": "our own calculations"}, {"formula": "YN", "space_group": "Fm-3m", "share_of_atoms": 0.2, "formation_energy_eV_per_atom": -1.959, "structure_is_from": "the Materials Project"}], "energy_above_that_mixture_meV_per_atom": 16}, "notes_on_the_results": {"notes": ["Through its 6 N, Y1 shares edges with 12 Y, and corners with 4 Y (Y–N–Y 180°). Through its 5 N, Y2 shares edges with 8 Y, and corners with 5 Y (Y–N–Y 176 to 180°). That count leaves out Rh and B.", "The formation energy is relative to hcp Y (ferromagnetic in r²SCAN, unlike the real metal; the moments lower that metal by about 40 meV per Y atom), fcc Rh, α-rhombohedral B and N₂ molecules.", "No lower state came from starting with parallel spins.", "Its electrons could fill whole bands, but these overlap the next by at least 1.06 eV."]}, "run_times": {"relaxation_and_ground_state": ["The learned potential PET-MAD, first guess at the structure, which DFT may not use (10 atoms): 9 s on 4 vCPUs (AMD EPYC).", "r²SCAN single point, 5 runs (10 atoms): from 9 s (256 k-points, light settings) to 15 s (675 k-points) on 4 vCPUs (AMD EPYC), summing to 64 s.", "r²SCAN relaxation (10 atoms, 288 k-points, 6 steps): 23 s on 4 vCPUs (AMD EPYC).", "r²SCAN relaxation (10 atoms, 675 k-points, 5 steps): 13 s on 16 vCPUs (AMD EPYC).", "r²SCAN single point with band energies (10 atoms, 324 k-points, bands at 157 k-points): 9 s on 16 vCPUs (AMD EPYC).", "Together these used 12 vCPU-minutes."]}}